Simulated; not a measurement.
{"formula": "K2AlF5", "space_group": "P4/mmm", "property": "elastic stiffness", "method": {"name": "r²SCAN, from the stresses under strains of about 1% with the atoms relaxed, at 0 K", "program": "dft", "known_error": "In our tests of r²SCAN on semiconductors and insulators without moments, the bulk modulus was typically 6% from the measured one (167 crystals), and the shear modulus 4%, mostly too high (57)."}, "notes": ["The constants are the independent ones, in Voigt's notation, with x along a and y in the plane of a and b.", "The first three moduli are a polycrystal's, as Hill's means of Reuss's and Voigt's bounds, and they give the sound speeds and the Debye temperature. The hydrostatic bulk modulus is a single crystal's, in the limit of zero pressure. The minimum conductivity is Cahill's estimate of what vibrations alone would carry in the same solid fully disordered, at high temperature, and isn't the crystal's.", "An elastically stable crystal can still have unstable vibrations.", "The remaining notes are on the crystal's structure and ground state.", "A real form can lie above another if it is made at high pressure or temperature. DFT can also misrank two forms, as r²SCAN puts rutile above anatase, and hcp Co above bcc.", "The gap of a halide in r²SCAN is typically 25 to 35% too narrow, by our tests."], "caution": "The crystal's structure or ground state is in some doubt; see the notes after the results.", "structure": {"cell": {"a": 5.901, "c": 3.69}, "sites": [["K", "2e", 0, 0.5, 0.5], ["Al", "1a", 0, 0, 0], ["F", "1b", 0, 0, 0.5], ["F", "4j", 0.2142, 0.2142, 0]], "relaxed_in": "r²SCAN", "starting_structure": "a measured one from the Crystallography Open Database"}, "values": {"bulk_modulus_GPa": 31.4, "shear_modulus_GPa": 18.1, "young_modulus_GPa": 45.5, "poisson_ratio": 0.26, "elastically_stable": true, "elastic_constants_GPa": {"C11": 53.9, "C12": 5.4, "C13": 17.8, "C33": 119, "C44": 15.9, "C66": 8.4}, "density_g_per_cm3": 2.59, "hydrostatic_bulk_modulus_GPa": 28.4, "bulk_modulus_bounds_GPa": [28.4, 34.4], "shear_modulus_bounds_GPa": [15.7, 20.5], "universal_anisotropy_index": 1.7, "bulk_over_shear_modulus": 1.73, "young_moduli_along_x_y_z_GPa": [51.1, 51.1, 109], "linear_compressibilities_along_x_y_z_per_TPa": [15.8, 15.8, 3.68], "longitudinal_sound_speed_km_per_s": 4.63, "transverse_sound_speed_km_per_s": 2.64, "mean_sound_speed_km_per_s": 2.94, "debye_temperature_K": 347, "minimum_lattice_thermal_conductivity_W_per_m_K": 0.87}, "measured": ["Measured on K2AlF5 (K2AlF5-3, orthorhombic Pbcn): density 2.97 g/cm³ (single crystal, 293 K, X-ray density, single-crystal X-ray diffraction)."], "ground_state": {"method": "r²SCAN", "program": "dft", "energy_above_hull_meV_per_atom": 10, "magnetic_order": "none"}, "notes_on_the_results": {"notes": ["The remaining notes are on the crystal's structure and ground state.", "The crystal lies 10 meV per atom above another structure of this formula, one built by analogy with a form of K₂FeF₅, in space group Pnma."]}, "run_times": {"this_property": ["r²SCAN relaxation in a fixed cell for the elastic constants, 2 runs (8 atoms, 144 k-points, 3 steps): 11 to 14 s each on 16 vCPUs (AMD EPYC).", "r²SCAN relaxation in a fixed cell for the elastic constants, 3 runs (8 atoms, 144 k-points): from 10 s (1 step) to 16 s (3 steps) on 4 vCPUs (AMD EPYC), summing to 42 s.", "Together these used 9.5 vCPU-minutes."]}}